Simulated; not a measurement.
{"formula": "Bi2CoGaO6", "space_group": "Cm", "property": "relaxed structure and formation energy", "method": {"name": "r²SCAN+U (U = 2.3 eV on Co)", "program": "dft", "known_error": "On oxides and halides with a U in our tests, it missed measured formation enthalpies by 0.03 eV per atom and volumes by 1% on average. Its competing phases and elements may have used any of our builds. Put on one zero, their energies agreed within 0.13 meV per atom in nine of ten, but about one magnetic run in fifty ended in another state."}, "notes": ["A learned potential took the relaxation's first steps, and DFT finished it. No distortion of lower symmetry was looked for, except any that an order of spins or orbitals brings, so the crystal may be unstable against one.", "The values with spin–orbit coupling rest on a further run, with no atom moved and the spins started along c. All the others leave it out. In our tests on four compounds of Pb, formation energies lay 0.12 eV per atom below measured enthalpies on average without the coupling, and 0.03 below with it.", "The hull is built from a list of measured and predicted phases of these elements, in the same method. Most of those were relaxed by a learned potential and then loosely by DFT, which in a few left the potential's cell as it was.", "The energies of the metals with a U, and of O₂, F₂ and Cl₂, each have a shift that is fitted to measured formation enthalpies.", "A label such as O1 counts that element's sites, in the structure's order.", "Our list of phases has no other structure of this formula, so none was compared.", "Its gap is called direct or indirect in the zone of the magnetic cell, which is twice as large as the crystal's primitive cell and folds its bands.", "In our tests on oxides, the gap in r²SCAN with a U missed measured ones by 0.5 eV on average, and was about as often too wide as too narrow.", "With spin–orbit coupling a gap in r²SCAN+U is usually too narrow, so it needn't be nearer the real one than the gap without.", "r²SCAN+U can choose the wrong magnetic order, or give one to a crystal that really has none.", "With a U, an order of the d orbitals can distort a crystal far more than it really does."], "caution": "Some of these results are doubtful; see the notes after them.", "structure": {"cell": {"a": 7.486, "b": 7.397, "c": 5.933, "beta": 126.72}, "sites": [["Bi", "4b", 0, 0.244, 0], ["Co", "2a", 0.4493, 0, 0.4356], ["Ga", "2a", 0.9373, 0, 0.4269], ["O", "2a", 0.1055, 0, 0.8086], ["O", "2a", 0.1219, 0, 0.2906], ["O", "2a", 0.6218, 0, 0.2796], ["O", "2a", 0.6272, 0, 0.8024], ["O", "4b", 0.3687, 0.2517, 0.2805]], "relaxed_in": "r²SCAN+U (U = 2.3 eV on Co)", "before_relaxation": {"source": "a calculated one from the Alexandria database", "space_group": "R3", "cell": {"a": 5.518, "c": 13.55}, "sites": [["Bi", "3a", 0, 0, 0], ["Bi", "3a", 0, 0, 0.4973], ["Co", "3a", 0, 0, 0.7212], ["Ga", "3a", 0, 0, 0.2283], ["O", "9b", 0.1069, 0.7622, 0.7944], ["O", "9b", 0.111, 0.3539, 0.2968]]}}, "values": {"formation_energy_eV_per_atom": -1.506, "energy_above_hull_meV_per_atom": 46, "band_gap_eV": 1.83, "gap_is_direct": true, "least_direct_gap_eV": 1.83, "density_g_per_cm3": 8.1, "volume_Å3_per_atom": 13.17, "magnetic_order": "antiferromagnetic", "kind_of_order_is_decided_in_this_method": true, "net_moment_μB_per_formula_unit": 0.0, "formation_energy_with_spin_orbit_eV_per_atom": -1.412, "band_gap_with_spin_orbit_eV": 1.69, "dimensions_of_bonding": 3, "is_polar": true, "nearest_neighbours_Å": {"Co–O": 1.74, "Ga–O": 1.82, "Bi–O": 2.21}, "neighbours": {"Bi": "7 O at 2.21 to 2.92 Å [1 more O at 3.10 Å]", "Co": "5 O (1 at 1.74 and 4 at 1.99 to 2.06 Å) [CoO₅ square pyramid]", "Ga": "5 O (1 at 1.82, 2 at 1.96 and 2 at 1.97 Å) [GaO₅ square pyramid]", "O1": "1 Ga at 1.82 Å and 2 Bi at 2.50 Å", "O2, O3 and O5": "1 Ga at 1.96 to 1.97 Å, 1 Co at 1.99 to 2.06 Å and 2 Bi at 2.21 to 2.39 Å", "O4": "1 Co at 1.74 Å and 4 Bi (2 at 2.68 and 2 at 2.92 Å)"}, "shortest_distances_of_other_pairs_Å": {"Bi–Ga": 3.29, "Bi–Co": 3.3, "Bi–Bi": 3.61, "Co–Ga": 3.68}, "lowest_mixture_of_other_formulas": [{"formula": "Bi2Ga4O9", "space_group": "Pbam", "share_of_atoms": 0.375, "formation_energy_eV_per_atom": -1.929, "structure_is_from": "the Materials Project"}, {"formula": "Co3O4", "space_group": "Fd-3m", "share_of_atoms": 0.233, "formation_energy_eV_per_atom": -1.309, "structure_is_from": "the Materials Project"}, {"formula": "Bi2O3", "space_group": "P2_1/c", "share_of_atoms": 0.208, "formation_energy_eV_per_atom": -1.373, "structure_is_from": "the Materials Project"}, {"formula": "Bi4O7", "space_group": "P-1", "share_of_atoms": 0.183, "formation_energy_eV_per_atom": -1.291, "structure_is_from": "the Materials Project"}], "energy_above_that_mixture_meV_per_atom": 46}, "notes_on_the_results": {"notes": ["The crystal's relaxation began in space group R3 with 10 atoms in the primitive cell, and didn't keep that symmetry.", "Through its 7 O, Bi shares a face with 1 Bi, edges with 3 Bi, 2 Co and 2 Ga, and corners with 2 Bi, 2 Co and 1 Ga. Through its 5 O, Co shares edges with 4 Bi, and corners with 4 Bi and 4 Ga. Through its 5 O, Ga shares edges with 4 Bi, and corners with 2 Bi and 4 Co.", "The formation energy is relative to rhombohedral Bi, Co's fitted energy, α-Ga and O₂'s fitted energy.", "Occupations of the d shells' natural orbitals, out of 1 for each spin, with U = 2.3 eV on Co: Co, majority 1.00 × 3, 0.99 × 2 and minority 1.00, 0.33, 0.24 × 2, 0.19.", "The electrons with a U may settle in several states, and this is the lowest that a search found in this cell. The orbitals with a U have less symmetry than the starting structure, and the atoms were free to follow."]}, "run_times": {"relaxation_and_ground_state": ["The learned potential PET-OMat, first guess at the structure, which DFT may not use (10 atoms): 9 s on 4 vCPUs (AMD EPYC).", "r²SCAN+U single point, 16 runs: from 6 s (10 atoms, 4×4×4 k-mesh, light settings) to 36 s (20 atoms, 64 k-points, spin-polarised, light settings) on 4 vCPUs (AMD EPYC), summing to 5.2 min.", "r²SCAN+U single point, 5 runs (20 atoms, spin-polarised, light settings): from 11 s (64 k-points) to 27 s (100 k-points) on 16 vCPUs, summing to 1.8 min.", "r²SCAN+U search for the lowest filling of the orbitals, 3 runs (spin-polarised, light settings): from 34 s (20 atoms, 12 k-points) to 4.0 min (10 atoms, 3×3×3 k-mesh) on 4 vCPUs (AMD EPYC), summing to 5.8 min.", "r²SCAN+U relaxation, 11 runs: from 11 s (10 atoms, 7×7×7 k-mesh, 6 steps) to 2.1 min (20 atoms, 36 k-points, spin-polarised, 19 steps) on 16 vCPUs, summing to 8.2 min.", "r²SCAN+U relaxation (10 atoms, 4×4×4 k-mesh, spin-polarised, 20 steps): 1.7 min on 4 vCPUs (AMD EPYC).", "r²SCAN+U single point with band energies, 4 runs (20 atoms, spin-polarised): from 22 s (24 k-points, bands at 11 k-points) to 1.9 min (144 k-points, bands at 154 k-points) on 16 vCPUs, summing to 4.6 min.", "r²SCAN+U+SOC single point with band energies, 2 runs (20 atoms, 24 k-points): 44 s (bands at 11 k-points) and 82 s (with a search for the band edges over many further k-points) on 16 vCPUs.", "Together these used 5.3 vCPU-hours."]}}